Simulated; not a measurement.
{"formula": "Li2(OH)I", "space_group": "Pnma", "property": "point defect", "of": {"defect": "N on O's site"}, "method": {"name": "r²SCAN supercell at one k-point, searched from several starting structures in PBEsol, corrected for its size, and set against HSE06's band edges", "program": "VASP 6.6.1, with our DFT code for the band edges and the permittivity, and pydefect 0.10.1 for the correction", "known_error": "Twenty-four acceptors' levels were 0.26 eV from measured ones on average, and mostly too deep; formation energies were 0.5 eV off for Schottky and Frenkel pairs, nearly all in halides, and a like calculation of neutral oxygen vacancies was 0.8 eV off."}, "notes": ["Charges from +3 to −1 were calculated, in a supercell of 80 atoms whose images lie 12.3 Å apart. There, at one mean-value k-point, away from Γ, VASP relaxed 18 defect structures with PBEsol, and then, with r²SCAN, the best at each charge that the defect held. A relaxation stops, often at its first step in the second functional, once it is predicted to gain under 4 meV more in the first or 8 meV in the second, and that gain is counted. One that runs out of steps may have up to 50 meV left. The size correction (after Kumagai and Oba) uses a static permittivity of 4.3 to 5.0 by axis.", "The band edges are HSE06's, by our DFT code, 5.4 eV apart. Aligned by the mean electrostatic potential, HSE06's valence-band top lies 0.39 eV below r²SCAN's, and its conduction-band bottom 0.08 eV above r²SCAN's, whose gap is 4.97 eV with the supercell's settings. These values leave out spin–orbit coupling, which narrows the ground state's gap by 0.24 eV. Unless it is said below, a deep level stays put while those edges move, so its depth changes by that edge's shift.", "Only the nearest neighbours are listed, so longer bonds may be left out.", "The remaining notes are on the crystal's structure and ground state.", "The gap in r²SCAN is typically 20 to 30% too narrow, by our tests.", "With spin–orbit coupling a gap in r²SCAN is usually too narrow, so it needn't be nearer the real one than the gap without."], "caution": "Some of these results are doubtful; see the notes after them.", "values": {"stable_charges": null, "transition_levels": null, "formation_energy_with_fermi_level_at_valence_band_top_eV": null, "formation_energy_with_fermi_level_in_mid_gap_eV": null}, "structure": {"cell": {"a": 10.335, "b": 5.556, "c": 6.664}, "sites": [["Li", "8d", 0.1095, 0.0004, 0.061], ["O", "4c", 0.4804, 0.25, 0.4177], ["H", "4c", 0.4499, 0.25, 0.2804], ["I", "4c", 0.3258, 0.25, 0.9154]], "relaxed_in": "r²SCAN", "starting_structure": "a calculated one from the Materials Project"}, "ground_state": {"method": "r²SCAN", "program": "our DFT code", "energy_above_hull_meV_per_atom": 0, "magnetic_order": "none"}, "notes_on_the_results": {"notes": ["The defect's levels aren't settled, since at a charge of +3 the whole cell rearranged. Started from the same rearrangement, the perfect supercell gains nothing that matters in PBEsol, so the rearrangement is the defect's own, and reaches too far for this cell.", "The study goes on without counting those runs of the defect, so none of the numbers below is settled. As the Fermi level rises through the gap, the defect's charge goes from +1 to 0, then −1. (+1/0) lies 1.28 eV above the valence-band top and 4.17 eV below the conduction-band bottom. (0/−1) lies 3.12 eV above the valence-band top and 2.33 eV below the conduction-band bottom. A missing state could only deepen the acceptor level.", "At a charge of −1, it has 1 H at 1.03 Å, where O had 1 H at 0.97 Å. At a charge of 0, with one unpaired electron and 88% of the atoms' spin on one N, it has 1 H at 1.02 Å, where O had 1 H at 0.97 Å. At a charge of +1, it has 1 H at 1.03 Å, where O had 1 H at 0.97 Å, and lies 1.8 Å off the site, and one H atom has moved 2.2 Å off its site.", "Formation energy, not settled: 3.45 eV with the Fermi level in mid-gap (2.17 eV at the valence-band top and 1.12 eV at the conduction-band bottom), under the conditions of growth that favour the defect most, with chemical potentials, counted from the elements at 0 K, of −1.03 eV for N and −2.72 eV for O, in equilibrium with H₂ gas at 1000 K and 1 bar, N₂ gas at 1000 K and 1 bar, solid LiI from the Materials Project and solid Li₂O from the Materials Project.", "At a charge of −1 the defect can capture a hole from the valence-band top, which frees 3.12 eV. Its luminescence isn't settled, since its levels aren't, so these numbers are only for information. The atoms then move, by 4.5 amu^½ Å in mass-weighted distance, and give 0.82 eV to phonons, so the emission peaks at 2.29 eV. Of that relaxation, 0.29 eV is the correction for the cell's size, mostly for the ions' polarisation beyond it. The motion and its forces are only those within the cell. By the forces that set off that motion, the phonons' mean energy is 65 meV, and so the Huang–Rhys factor is 13. That makes the band 0.54 eV wide at half its height in the cold, and 0.59 eV at 300 K. The two states' parabolas cross 1.6 eV up, which is the classical barrier to capture without light. Any error in HSE06's gap passes into these energies.", "At a charge of +3 at least one starting structure didn't settle, or rearranged the whole cell, and is left out.", "The remaining notes are on the crystal's structure and ground state.", "The competing phase LiI in space group P6_3mc has its ions in tetrahedra, and isn't the usual form, which is rock salt."]}, "run_times": {"this_property": ["Our DFT code, r²SCAN single point (20 atoms, 24 k-points): 11 s on 4 vCPUs (AMD EPYC).", "Our DFT code, HSE06 single point with band energies (20 atoms, 18 k-points, bands at 2 k-points): 52 s on 16 vCPUs (AMD EPYC).", "Our DFT code, r²SCAN single point with band energies (20 atoms, 64 k-points, bands at 4 k-points): 17 s on 4 vCPUs (AMD EPYC).", "Our DFT code, r²SCAN DFPT Γ-point phonons, permittivity and Born charges with their ground state (20 atoms, 24 k-points, further k-points of its own for the field's response): 28 s on 16 vCPUs (AMD EPYC).", "pydefect, finite-size charge corrections, 22 runs: 2 to 3 s each on 4 vCPUs, summing to 53 s.", "Its runs, timed or not, include those on the perfect crystal, and any on an element, but not those behind its hull of competing phases."]}}